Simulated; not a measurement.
{"series": "Capture at the levels of Ga_P in zinc-blende GaP", "what_changes": "the charge", "about": "These values are gathered from the members' own records, and the series may have further members that aren't given here. A pair of members is compared in the methods that have both. The methods disagree on it if two put it in opposite orders, each by more than any stated margin, and it's otherwise too close to tell if one is within that margin. Signs are counted likewise. A percentage is null where the mean size is within the margin. Agreement between methods doesn't show that they're right.", "quantities": [{"quantity": "the level above the valence band, in eV", "methods_and_checks": ["DFT, in supercells of 120 to 224 sites, with the screened hybrid HSE06, r²SCAN with 1/ε∞ of exact exchange (DD-r²SCAN), the middle-range hybrid HISS and plain r²SCAN. Each has its own band edges and its own curves, along the line between the two charges' minima. A small v is a vacancy. HSE06's levels passed their lab check, missing 55 measured ones, mostly in Si, Ge and GaN, by 0.13 eV on average (10% of the gap), while HISS's and r²SCAN's failed it. HSE06's differences within a host missed by 0.14 eV, nearly their own mean size, its only three in oxides were about 0.4 eV too shallow, and no gate oxide or silicon nitride was checked."], "members": [{"member": "(+1/0)", "note": "Its own record has further notes.", "HSE06": 0.45, "HISS": 0.62, "r²SCAN": 0.19}, {"member": "(0/-1)", "note": "Its own record has further notes.", "HSE06": 0.86, "DD-r²SCAN": 0.86, "HISS": 1.01, "r²SCAN": 0.61}, {"member": "(-1/-2)", "HSE06": 1.22, "DD-r²SCAN": 1.24, "HISS": 1.41}]}, {"quantity": "the mean of the two charges' relaxation energies, in eV", "methods_and_checks": ["DFT, in supercells of 120 to 224 sites, with the screened hybrid HSE06, r²SCAN with 1/ε∞ of exact exchange (DD-r²SCAN), the middle-range hybrid HISS and plain r²SCAN. Each has its own band edges and its own curves, along the line between the two charges' minima. A small v is a vacancy. These missed their lab check: 20 in HSE06, mostly in GaN, were too large by 0.17 eV on average (53% of their mean), as an offset and not a factor, though changes within a host were good to 28%."], "members": [{"member": "(+1/0)", "note": "Its own record has further notes.", "HSE06": 0.3, "DD-r²SCAN": 0.29, "HISS": 0.33, "r²SCAN": 0.25}, {"member": "(0/-1)", "note": "Its own record has further notes.", "HSE06": 0.27, "HISS": 0.32, "r²SCAN": 0.22}, {"member": "(-1/-2)", "HSE06": 0.28, "DD-r²SCAN": 0.27, "HISS": 0.33, "r²SCAN": 0.23}]}, {"quantity": "the classical barrier to capturing an electron, in eV, where the level is in the gap and the curves give one under 2.5", "methods_and_checks": ["DFT, in supercells of 120 to 224 sites, with the screened hybrid HSE06, r²SCAN with 1/ε∞ of exact exchange (DD-r²SCAN), the middle-range hybrid HISS and plain r²SCAN. Each has its own band edges and its own curves, along the line between the two charges' minima. A small v is a vacancy. These missed their lab check: half of 16 in HSE06 were 0.12 to 2.3 eV where the measured activation energy is under 0.09, so a high one doesn't show that the real capture is slow."], "members": [{"member": "(+1/0)", "note": "Its own record has further notes. HSE06's, DD-r²SCAN's, HISS's and r²SCAN's rest on an extended curve."}, {"member": "(0/-1)", "note": "Its own record has further notes. HSE06's, DD-r²SCAN's, HISS's and r²SCAN's rest on an extended curve."}, {"member": "(-1/-2)"}]}, {"quantity": "the classical barrier to capturing a hole, in eV, where the level is in the gap and the curves give one under 2.5", "methods_and_checks": ["DFT, in supercells of 120 to 224 sites, with the screened hybrid HSE06, r²SCAN with 1/ε∞ of exact exchange (DD-r²SCAN), the middle-range hybrid HISS and plain r²SCAN. Each has its own band edges and its own curves, along the line between the two charges' minima. A small v is a vacancy. These missed their lab check: half of 16 in HSE06 were 0.12 to 2.3 eV where the measured activation energy is under 0.09, so a high one doesn't show that the real capture is slow."], "members": [{"member": "(+1/0)", "note": "Its own record has further notes.", "HSE06": 0.03, "DD-r²SCAN": 0.04, "r²SCAN": 0.0}, {"member": "(0/-1)", "note": "Its own record has further notes. HSE06's, DD-r²SCAN's, HISS's and r²SCAN's rest on an extended curve."}, {"member": "(-1/-2)", "note": "HSE06's, DD-r²SCAN's, HISS's and r²SCAN's rest on an extended curve."}]}]}